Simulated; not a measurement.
{"material": "amorphous SiO₂/largely crystalline HfO₂ with an oxide layer of 75% Yb and 25% Mg", "family": "dipole layers between amorphous silica and largely crystalline hafnia", "design": {"dopant": "Mg", "codopant": "Yb", "share": 75}, "added_cations_1e14_per_cm2": {"Mg": 1.81, "Yb": 5.44}, "method": "Learned potentials made this structure. NEP89 quenched the two films, and PET-MAD relaxed them, and then, with every mass set to 25 u, melted the middle of the stack at 5000 K, held it at 3200 K for 4.5 ps, cooled it to 1400 K in 9 ps and then to 100 K, and relaxed it. r²SCAN in VASP at 420 eV (PAW, Γ point, dipole correction) then relaxed it for up to 12 steps, towards 0.12 eV/Å. Atoms tagged 0 stayed where the potentials put them, and those tagged 2 moved as one body. A threshold shift is the vacuum step of a blank, which is the same stack with a layer of HfO₂, less this stack's. The learned potential is poor for open 4f shells, so it melted Lu in place of Yb, and only the DFT relaxation tells the two apart. There Yb is trivalent, with its 4f electrons held in the core, so their levels are left out of the gap. Our DFT code has no PAW file of Eu, Gd or Yb with 4f in the core, so VASP calculated these cells. The undoped ones are our DFT code's.", "check_against_measurements": "This method missed its check: for six elements, differences between mean shifts were 0.32 V off, where 0.25 was allowed and predicting no change gives 0.44. That supports a large change's direction, and not its size. The other quantities are unchecked. No measured shift was compared for Yb.", "limits": "There is no silicon channel, gate metal or fixed charge, and the layer was put at the interface by hand. The potentials have no explicit long-range electrostatics. PET-MAD's energies favour large dipoles more than r²SCAN's do, so it probably exaggerates differences between layers. The slab's free faces can set its gap. The melt's height is fixed by an assumed volume for each oxide, which the added thickness mostly repeats.", "note": "This is one small glass. Its step scatters from glass to glass by 0.6 to 1.2 V, depending on the layer, so only the mean of many is a prediction. A state's shares are of its weight inside VASP's PAW spheres, and another division would give other shares.", "zero_of_the_shifts": "The blank only adds HfO₂ to HfO₂, which should shift nothing, yet its vacuum step lies 0.26 ± 0.05 V from that of the stack with no layer, for an unknown cause. So the zero of these shifts is unsure by about that much, and those from the blank were mostly more negative than the measured ones.", "threshold_shift_of_all_cells_V": {"mean": -0.277, "standard_error": 0.067, "cells": 126, "mean_from_the_stack_with_no_layer": -0.003}, "r2SCAN": {"vacuum_step_hafnia_less_silica_eV": -0.72, "slab_gap_eV": 4.327, "highest_filled_state_shares": {"O": 0.98, "Si": 0.0, "Hf": 0.02, "Yb": 0.0, "Mg": 0.0}, "lowest_empty_state_shares": {"O": 0.21, "Si": 0.01, "Hf": 0.68, "Yb": 0.09, "Mg": 0.01}, "threshold_shift_V": -0.8, "largest_force_left_eV_per_angstrom": 0.106, "dopants": {"Mg": {"effective_coordination_number": 3.26, "oxygen_bond_angstrom": 1.941, "share_of_its_oxygens_on_Si": 1.0, "share_of_its_oxygens_on_Hf": 0.0}, "Yb": {"effective_coordination_number": 5.3, "oxygen_bond_angstrom": 2.205, "share_of_its_oxygens_on_Si": 0.25, "share_of_its_oxygens_on_Hf": 0.79}}, "Si_O_Si_bridges": 42, "oxygens_on_one_Si": 12, "O_O_bonds": 0}, "structure_from_the_learned_potentials": {"cell_angstrom": [10.5, 10.5, 29.0], "elements": "O Si O Si O O O Si O O Si Si O O Si Si O Si O Si O O O O O O Si O O Si Si O Si O O O O O O O O O Si O Si Si Si Si O O O O O O O O Si Si O O O O Si Si O O Si O O O O Si O O Hf O Hf O O O O O O O Hf Hf O Hf O O O O O O O O O O O Hf O Hf O O O Hf Hf O Hf O Hf O O O O Hf O O O O O Hf Hf Hf O Hf O Hf O O O O O Hf Hf O Hf Hf Hf O Hf O Hf O O Yb Yb O Mg Yb O Mg O O O O Yb Yb O O O O Yb", "tags": "1001101011100111000101100011100111001000000110010111100010001011001111101211211111111112221221112222222121112221222121212221111122212112222111221111111111111111111", "positions_angstrom": [[6.271, 1.112, 12.742], [8.084, 5.656, 6.683], [2.458, 1.23, 7.879], [0.701, 1.33, 12.298], [4.146, 6.111, 10.02], [4.621, 7.228, 5.588], [2.478, 2.824, 9.963], [8.967, 0.831, 7.267], [1.768, 5.65, 12.812], [5.892, 7.93, 10.344], [3.31, 2.324, 11.318], [7.81, 8.662, 6.884], [7.625, 8.585, 8.517], [7.179, 3.398, 12.497], [1.398, 7.212, 12.447], [6.569, 9.17, 9.612], [8.011, 5.58, 8.311], [2.859, 3.557, 5.85], [8.404, 7.239, 6.356], [8.503, 5.449, 14.627], [5.014, 1.647, 7.326], [6.924, 5.116, 18.412], [7.858, 5.71, 13.077], [6.356, 9.006, 6.252], [0.539, 3.223, 8.047], [4.599, 8.04, 8.051], [5.871, 0.95, 11.172], [8.444, 7.171, 10.629], [6.508, 5.319, 10.795], [5.016, 5.669, 6.002], [3.93, 6.607, 8.478], [6.835, 10.14, 10.899], [1.248, 7.398, 9.327], [4.135, 3.576, 11.816], [9.648, 1.973, 6.318], [4.716, 5.544, 7.58], [0.795, 0.684, 10.769], [10.43, 6.488, 9.035], [6.643, 5.344, 5.918], [5.637, 10.237, 8.841], [2.336, 6.854, 8.235], [2.965, 3.714, 7.461], [6.07, 1.26, 8.473], [8.954, 4.734, 10.729], [5.465, 6.522, 10.912], [10.417, 3.417, 6.529], [4.815, 8.59, 6.522], [9.067, 8.211, 11.739], [9.85, 0.458, 8.562], [9.498, 9.444, 10.794], [5.135, 6.791, 15.359], [2.232, 1.925, 12.471], [1.822, 7.248, 10.843], [3.967, 4.629, 5.255], [7.546, 1.38, 7.825], [0.984, 8.976, 9.127], [6.502, 2.464, 13.65], [3.644, 0.997, 6.737], [3.87, 9.921, 6.307], [9.304, 4.615, 6.298], [4.236, 0.964, 11.118], [1.226, 3.705, 5.546], [8.961, 5.986, 9.613], [7.663, 4.726, 11.763], [8.76, 9.914, 6.479], [3.258, 1.998, 5.49], [0.047, 10.157, 9.784], [4.925, 6.635, 12.417], [6.194, 1.997, 9.928], [6.276, 9.362, 15.098], [7.665, 1.911, 14.659], [2.073, 2.758, 8.414], [5.032, 5.365, 20.134], [3.245, 9.074, 21.923], [3.09, 1.048, 19.449], [6.433, 10.09, 18.418], [1.493, 7.96, 22.209], [0.786, 9.785, 16.158], [10.155, 8.319, 18.123], [8.543, 0.105, 16.477], [1.582, 7.698, 20.149], [3.32, 2.286, 17.843], [5.198, 2.9, 14.463], [3.063, 1.002, 15.209], [1.701, 9.03, 17.725], [10.202, 1.414, 19.578], [3.544, 9.914, 18.391], [10.244, 0.047, 23.312], [8.492, 4.144, 23.738], [4.991, 4.144, 23.745], [2.152, 8.258, 13.383], [8.495, 1.339, 23.686], [1.496, 9.398, 23.735], [4.964, 7.936, 20.141], [4.97, 2.036, 20.017], [9.999, 5.012, 14.556], [10.243, 9.074, 21.922], [8.492, 9.396, 23.737], [4.993, 6.587, 23.688], [3.245, 5.294, 23.314], [10.24, 1.297, 21.727], [3.245, 0.044, 23.314], [1.49, 6.588, 23.68], [7.024, 7.671, 17.652], [1.489, 1.34, 23.684], [6.889, 1.181, 19.564], [10.347, 6.874, 19.511], [2.186, 4.089, 16.152], [6.744, 0.045, 23.314], [3.246, 3.824, 21.923], [8.492, 2.709, 22.212], [8.738, 0.014, 19.422], [6.739, 3.825, 21.924], [3.245, 1.298, 21.732], [4.994, 9.395, 23.741], [8.328, 9.258, 17.911], [6.738, 6.548, 21.732], [8.481, 2.444, 20.126], [6.741, 9.076, 21.922], [1.508, 2.545, 19.932], [10.243, 6.547, 21.727], [8.492, 7.96, 22.211], [6.742, 5.293, 23.316], [1.391, 3.777, 18.093], [1.235, 0.084, 19.152], [6.461, 5.864, 16.599], [0.079, 5.119, 18.704], [3.401, 6.606, 19.573], [1.496, 4.146, 23.737], [3.245, 6.548, 21.73], [4.997, 1.338, 23.69], [7.881, 6.824, 15.268], [8.495, 6.586, 23.681], [1.997, 9.892, 14.67], [3.703, 2.752, 15.839], [10.244, 3.822, 21.922], [4.993, 7.957, 22.213], [1.495, 2.709, 22.21], [10.244, 5.294, 23.311], [6.738, 2.358, 17.962], [6.504, 6.702, 19.606], [0.497, 0.183, 13.444], [4.992, 2.707, 22.214], [6.742, 1.299, 21.73], [2.948, 4.761, 18.852], [8.006, 10.323, 14.438], [3.284, 6.211, 16.327], [3.097, 8.619, 16.079], [0.435, 4.218, 13.13], [5.104, 8.938, 17.017], [10.244, 2.434, 17.801], [3.461, 5.298, 11.967], [10.294, 7.442, 12.464], [7.682, 4.418, 15.647], [4.835, 4.438, 16.637], [8.434, 7.502, 20.026], [6.341, 7.622, 13.856], [5.076, 3.834, 18.711], [10.241, 2.581, 12.474], [2.052, 7.027, 17.875], [4.68, 6.839, 17.881], [8.064, 8.688, 12.914], [8.329, 2.461, 16.638]]}, "structure_after_r2SCAN": {"cell_angstrom": [10.5, 10.5, 29.0], "elements": "O Si O Si O O O Si O O Si Si O O Si Si O Si O Si O O O O O O Si O O Si Si O Si O O O O O O O O O Si O Si Si Si Si O O O O O O O O Si Si O O O O Si Si O O Si O O O O Si O O Hf O Hf O O O O O O O Hf Hf O Hf O O O O O O O O O O O Hf O Hf O O O Hf Hf O Hf O Hf O O O O Hf O O O O O Hf Hf Hf O Hf O Hf O O O O O Hf Hf O Hf Hf Hf O Hf O Hf O O Yb Yb O Mg Yb O Mg O O O O Yb Yb O O O O Yb", "tags": "1001101011100111000101100011100111001000000110010111100010001011001111101211211111111112221221112222222121112221222121212221111122212112222111221111111111111111111", "positions_angstrom": [[6.237, 1.069, 12.72], [8.084, 5.656, 6.683], [2.458, 1.23, 7.879], [0.733, 1.348, 12.294], [4.156, 6.07, 9.995], [4.621, 7.228, 5.588], [2.496, 2.863, 9.944], [8.967, 0.831, 7.267], [1.804, 5.587, 12.82], [5.907, 7.879, 10.316], [3.332, 2.377, 11.29], [7.81, 8.662, 6.884], [7.625, 8.585, 8.517], [7.233, 3.307, 12.381], [1.416, 7.142, 12.438], [6.552, 9.146, 9.606], [8.011, 5.58, 8.311], [2.859, 3.557, 5.85], [8.404, 7.239, 6.356], [8.546, 5.413, 14.544], [5.014, 1.647, 7.326], [6.925, 5.025, 18.233], [7.899, 5.631, 12.999], [6.356, 9.006, 6.252], [0.539, 3.223, 8.047], [4.599, 8.04, 8.051], [5.824, 0.921, 11.156], [8.466, 7.156, 10.615], [6.554, 5.268, 10.728], [5.016, 5.669, 6.002], [3.93, 6.607, 8.478], [6.804, 10.112, 10.897], [1.249, 7.394, 9.325], [4.233, 3.591, 11.729], [9.648, 1.973, 6.318], [4.716, 5.544, 7.58], [0.797, 0.755, 10.736], [10.43, 6.488, 9.035], [6.643, 5.344, 5.918], [5.637, 10.237, 8.841], [2.336, 6.854, 8.235], [2.965, 3.714, 7.461], [6.07, 1.26, 8.473], [8.995, 4.688, 10.653], [5.499, 6.453, 10.86], [10.417, 3.417, 6.529], [4.815, 8.59, 6.522], [9.102, 8.186, 11.72], [9.85, 0.458, 8.562], [9.533, 9.446, 10.806], [5.135, 6.693, 15.209], [2.198, 2.136, 12.44], [1.832, 7.183, 10.829], [3.967, 4.629, 5.255], [7.546, 1.38, 7.825], [0.984, 8.976, 9.127], [6.513, 2.455, 13.564], [3.644, 0.997, 6.737], [3.87, 9.921, 6.307], [9.304, 4.615, 6.298], [4.183, 0.962, 11.116], [1.226, 3.705, 5.546], [8.976, 5.971, 9.599], [7.714, 4.654, 11.685], [8.76, 9.914, 6.479], [3.258, 1.998, 5.49], [0.064, 10.174, 9.786], [4.956, 6.558, 12.36], [6.171, 1.982, 9.931], [6.218, 9.287, 14.992], [7.639, 1.88, 14.59], [2.073, 2.758, 8.414], [5.041, 5.276, 19.949], [3.275, 8.984, 21.704], [3.112, 0.982, 19.272], [6.469, 9.997, 18.275], [1.523, 7.869, 21.99], [0.886, 9.842, 16.092], [10.181, 8.249, 17.942], [8.544, 0.013, 16.333], [1.603, 7.628, 19.943], [3.32, 2.206, 17.654], [5.2, 2.935, 14.316], [3.208, 0.92, 15.015], [1.725, 8.961, 17.618], [10.235, 1.327, 19.388], [3.571, 9.846, 18.257], [10.274, -0.044, 23.092], [8.522, 4.054, 23.519], [5.021, 4.053, 23.526], [2.221, 8.177, 13.341], [8.525, 1.248, 23.468], [1.526, 9.308, 23.516], [4.994, 7.842, 19.932], [4.995, 1.955, 19.824], [10.063, 5.05, 14.544], [10.273, 8.984, 21.703], [8.522, 9.306, 23.518], [5.023, 6.497, 23.469], [3.275, 5.204, 23.095], [10.27, 1.207, 21.508], [3.275, -0.047, 23.095], [1.52, 6.498, 23.461], [7.02, 7.587, 17.5], [1.519, 1.249, 23.465], [6.922, 1.096, 19.374], [10.384, 6.791, 19.304], [2.161, 3.974, 15.903], [6.774, -0.046, 23.095], [3.276, 3.734, 21.704], [8.522, 2.618, 21.993], [8.773, -0.048, 19.216], [6.769, 3.735, 21.705], [3.275, 1.207, 21.513], [5.024, 9.305, 23.522], [8.343, 9.162, 17.757], [6.768, 6.458, 21.513], [8.516, 2.365, 19.916], [6.771, 8.986, 21.703], [1.53, 2.482, 19.732], [10.273, 6.456, 21.508], [8.522, 7.869, 21.992], [6.772, 5.203, 23.097], [1.412, 3.68, 17.907], [1.269, 0.013, 19.021], [6.451, 5.786, 16.453], [0.126, 5.035, 18.512], [3.426, 6.503, 19.382], [1.526, 4.056, 23.518], [3.274, 6.457, 21.511], [5.027, 1.248, 23.471], [7.876, 6.772, 15.165], [8.525, 6.495, 23.462], [2.105, 9.822, 14.609], [3.719, 2.698, 15.672], [10.274, 3.732, 21.703], [5.023, 7.867, 21.994], [1.525, 2.618, 21.991], [10.274, 5.204, 23.092], [6.747, 2.264, 17.786], [6.524, 6.604, 19.425], [0.692, 0.117, 13.343], [5.022, 2.617, 21.995], [6.772, 1.209, 21.511], [2.973, 4.684, 18.607], [7.895, 10.292, 14.339], [3.278, 6.13, 16.164], [3.125, 8.535, 15.977], [0.648, 4.057, 13.358], [5.119, 8.848, 16.923], [10.294, 2.346, 17.618], [3.474, 5.281, 11.916], [10.322, 7.421, 12.454], [7.712, 4.356, 15.525], [4.825, 4.362, 16.476], [8.466, 7.43, 19.811], [6.343, 7.546, 13.758], [5.088, 3.741, 18.527], [10.216, 2.527, 12.637], [2.06, 6.947, 17.707], [4.691, 6.732, 17.706], [8.071, 8.648, 12.868], [8.37, 2.425, 16.518]]}, "run_times": ["melt and quench of 2 cells with the learned potential PET-MAD, 64 runs (163 atoms): 2,110 to 5,695 s each on 4 vCPUs (AMD EPYC, Intel Xeon).", "r²SCAN relaxation in VASP, 128 runs (163 atoms): 940 to 15,876 s each on 16 vCPUs (AMD EPYC, Intel Xeon).", "HSE06 single point in VASP, 4 runs (163 atoms): 1,570 to 2,206 s each on 16 vCPUs (AMD EPYC)."]}